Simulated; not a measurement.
{"material": "amorphous Hf₅₃Y₃₃Zr₁₄ oxide", "family": "amorphous high-κ oxides", "design": {"base": "Hf", "second": "Zr", "second_percent": 14, "third": "Y", "third_percent": 33, "fourth": null, "fourth_percent": 0, "nitrogen": 0}, "nominal_atomic_percent": {"Hf": 18.69, "O": 64.73, "Y": 11.64, "Zr": 4.94}, "method": "The learned potential PET-MAD-S 1.6 cooled 6 melts of about 102 atoms (starting temperature 4300 to 4500 K) at 94 to 290 K/ps, with its pressure corrected to DFT's, to 45% of their starting temperature, and then to 300 K in a few ps. r²SCAN+rVV10 then relaxed each glass's atoms and volume at 0 K. Springs kept the hot anions from pairing. So fast a quench leaves more disorder than a real glass has, and the composition may really crystallise or unmix. VASP then calculated the cells in r²SCAN+rVV10 at one k-point, without spin. A cell counts as relaxed if no force is over 0.15 eV/Å. A learned potential proposes how the ions follow a strain or a field, and directions in which it slides are pinned. That can leave one cell's modulus a fifth too high. The moduli are Voigt's averages, an upper bound. Neighbours are counted within 1.32 times the cation's usual distance to its three nearest anions, and their means are over the cations. The mean bond length averages each kind of bond's median. The formation energy is from the elements' crystals and molecules, whose runs had their own cutoff and k-meshes, with no correction. The electrons' responses are plain r²SCAN's. The spectrum is of independent electrons on a finer mesh, with the empty bands raised by HSE06's shift. Tauc's line is fitted where α is 30,000 to 200,000 per cm, and no gap is given where it ends well below the cells' lowest transitions. The index is at 633 nm, from ε∞ in a finite field, with that spectrum's dispersion.", "check_against_measurements": {"summary": "Against measurements on dense films and bulk glasses of oxides and oxynitrides, this method's mean error, and its root-mean-square error in a change, were: density 1% low and 5% (45 cases); Young's modulus 18% low and 21% (29 cases); index 1% high and 3% (34 cases); dielectric constant κ 3% low and 37% (76 cases); Tauc gap 13% low and 23% (31 cases, and 1 with no value). Over amorphous materials of all sorts, they were 1% high and 2% for 50 bond lengths, and 1% high and 13% for 53 coordination numbers. No formation energy or thermal conductivity was compared.", "properties": {"density": {"bar": "met", "least_change_taken_as_resolved": "12%"}, "Young's modulus": {"bar": "missed, with an error in a change of 21% (23% among films), against a bar of 11% and 64% for predicting no change", "least_change_taken_as_resolved": "26%"}, "refractive index": {"bar": "missed, with an error in a change of 4.1% among films, against a bar of 3.5% and 19% for predicting no change", "least_change_taken_as_resolved": "7%"}, "dielectric constant κ": {"bar": "missed, with an error in a change of 37% (45% among films), against a bar of 15% and 90% for predicting no change", "least_change_taken_as_resolved": "57%"}, "Tauc gap": {"bar": "missed, with an error in a change of 23%, against a bar of 9% and 39% for predicting no change", "least_change_taken_as_resolved": "26%"}, "mean bond length": {"bar": "missed, with an error in a change of 2.7% among films, against a bar of 2% and 22% for predicting no change", "least_change_taken_as_resolved": "4%"}, "mean coordination number": {"bar": "missed, with an error in a change of 13% (15% among films), against a bar of 10% and 69% for predicting no change", "least_change_taken_as_resolved": "17%"}}}, "density_g_per_cm3": {"mean": 7.474, "standard_error": 0.106, "cells": 6}, "youngs_modulus_gpa": {"mean": 132.615, "standard_error": 4.027, "cells": 6}, "refractive_index": {"mean": 2.065, "standard_error": 0.006, "cells": 4}, "static_dielectric_constant": {"mean": 20.125, "standard_error": 0.785, "cells": 4}, "tauc_gap_ev": {"mean": 5.427, "standard_error": 0.038, "cells": 4}, "mean_coordination": {"mean": 6.426, "standard_error": 0.053, "cells": 6}, "mean_bond_length_angstrom": {"mean": 2.182, "standard_error": 0.006, "cells": 6}, "formation_energy_ev_per_atom": {"mean": -3.775, "standard_error": 0.005, "cells": 6}, "reuss_lower_bound_on_youngs_modulus_gpa": 120.057, "neighbours": {"Hf": {"O": {"number": 6.202, "median_distance_angstrom": 2.094}}, "O": {"Hf": {"number": 1.785, "median_distance_angstrom": 2.094}, "Y": {"number": 1.24, "median_distance_angstrom": 2.326}, "Zr": {"number": 0.48, "median_distance_angstrom": 2.133}}, "Y": {"O": {"number": 6.819, "median_distance_angstrom": 2.326}}, "Zr": {"O": {"number": 6.333, "median_distance_angstrom": 2.133}}}, "spectrum": {"note": "Near and below the gap it includes the defect states that so fast a quench leaves.", "photon_energy_ev": [4.4, 4.9, 5.4, 5.9, 6.4, 6.9, 7.4, 7.9, 8.4], "epsilon_2": [0.0, 0.0, 0.027, 0.321, 1.179, 2.591, 4.012, 4.992, 5.418]}, "notes_on_the_results": {"remarks": ["3 of the 6 melts showed Bragg peaks at first, and ended amorphous only when cooled again, faster.", "HSE06's highest filled and lowest empty levels at Γ, which may be a defect's, lie 5.44, 5.17, 5.29, 5.22 eV apart in the cells. It puts the six levels on each side of the gap 1.11 eV further apart, on average, than r²SCAN does.", "Tauc's line is fitted to the cells' mean r²SCAN spectrum of independent electrons, raised by that much, where α is 30,000 to 200,000 cm⁻¹. α first reaches 10,000 cm⁻¹ at 5.65 eV and 100,000 cm⁻¹ at 6.25 eV.", "The cells' own indices are 2.071, 2.068, 2.073, 2.049, and those cells' mean density is 7.507 g/cm³."]}, "run_times": ["melt and quench on the learned potential PET-MAD-S 1.6 (with VASP's single points, to correct its pressure), 6 runs (102 atoms): 5,799 to 9,029 s each on 4 vCPUs (AMD EPYC, Intel Xeon).", "r²SCAN+rVV10 relaxation in VASP, 6 runs (102 atoms): 537 to 3,599 s each on 16 vCPUs (AMD EPYC).", "r²SCAN response to a field in VASP, 4 runs (102 atoms): 1,425 to 3,639 s each on 16 vCPUs (AMD EPYC, Intel Xeon).", "r²SCAN+rVV10 force constants in VASP, 4 runs (102 atoms): 783 to 1,327 s each on 16 vCPUs (AMD EPYC).", "r²SCAN+rVV10 elastic constants in VASP, 6 runs (102 atoms): 999 to 1,491 s each on 16 vCPUs (AMD EPYC, Intel Xeon).", "HSE06 levels in VASP, 4 runs (102 atoms): 230 to 471 s each on 16 vCPUs (AMD EPYC, Intel Xeon).", "r²SCAN optical spectrum in VASP, 4 runs (102 atoms): 674 to 2,256 s each on 16 vCPUs (AMD EPYC, Intel Xeon)."]}